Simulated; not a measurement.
{"formula": "RhBr3", "space_group": "C2/m", "property": "lattice thermal conductivity", "of": {"temperature_K": 300}, "method": {"name": "the phonons' Boltzmann equation with three-phonon, four-phonon and isotope scattering, and wave-like tunnelling between branches, on forces from r²SCAN+rVV10", "program": "The DFT code, phono3py 4.13 and FourPhonon 1.3, with our own scripts for the force constants", "known_error": "In our test of r²SCAN+rVV10 near 300 K on 14 crystals of layers or chains, and none of molecules, it was typically a factor of 1.4 from the measured value, and mostly too high."}, "notes": ["The conductivity is a mean over directions, for the perfect lattice as it is at 0 K, whether or not that survives to this temperature.", "The force constants were fitted to the forces in 178 randomly displaced supercells, with Born charges found by perturbation theory with r²SCAN.", "Across weak bonds the value is the least sure: in three layered crystals, other random supercells moved it by 11 to 24%, and the ratio of the best direction to the worst by up to 37%.", "The strongest bonds set the cubic forces' share, which says little of a loosely held atom.", "The carriers' medians are weighted by the heat that each mode carries, and that of the free path needn't be the product of the other two. These medians follow whichever modes still carry the heat, so more scattering can raise them.", "The carriers' speed along a direction is only its part that way, and the figures that name no direction are of the mean.", "Branches are counted from the lowest at each wavevector.", "The phonons' mesh has 1,210 wavevectors, and a listed mode's share of the heat is that of all its equivalent wavevectors together. The modes nearest Γ also stand for the longer waves that the mesh misses, so their shares, and those of the lowest frequencies, depend on the mesh.", "Tunnelling between branches is in the conductivity, and is left out of the shares of the heat and of the medians.", "The grains' walls are taken to scatter every phonon. The values by axis within one grain include tunnelling.", "An element's sites are numbered in the order in which the structure lists them.", "Wavevectors q are in the reciprocal axes of the conventional cell.", "The remaining notes are on the crystal's structure and ground state.", "In our tests on compounds of Rh, Ir, Pd, Pt or Au with oxygen or a halogen, the gap in r²SCAN+rVV10 was typically 30 to 50% narrower than HSE06's, which may itself be too wide."], "values": {"conductivity_W_per_m_K": 5.3, "conductivity_by_axis_W_per_m_K": {"a": 7.5, "b": 7.3, "c": 1.8}, "principal_conductivities_W_per_m_K": [1.2, 7.3, 7.5], "isotopically_pure_conductivity_W_per_m_K": 5.4, "conductivity_in_100_nm_grains_W_per_m_K": 3.4, "conductivity_by_axis_within_one_100_nm_grain_W_per_m_K": {"a": 4.8, "b": 4.6, "c": 1.1}, "frequency_below_which_heat_is_carried_in_100_nm_grains_cm-1": {"50%": 48, "90%": 110}, "percent_of_heat_by_the_lowest_three_branches_in_100_nm_grains": 68, "lattice_thermal_diffusivity_mm2_per_s": 3.5, "isochoric_heat_capacity_MJ_per_m3_K": 1.52, "heat_carriers": {"median_free_path_nm": 44, "median_speed_km_per_s": 1.8, "median_lifetime_ps": 21, "percent_of_heat_capacity_that_carries_half_the_heat": 2.4}, "heat_carriers_along_the_best_direction": {"median_speed_km_per_s": 1.6, "median_lifetime_ps": 19, "percent_of_heat_capacity_that_carries_half_the_heat": 1.7}, "heat_carriers_along_the_worst_direction": {"median_speed_km_per_s": 1.1, "median_lifetime_ps": 37, "percent_of_heat_capacity_that_carries_half_the_heat": 0.29}, "frequency_below_which_heat_is_carried_cm-1": {"50%": 40, "90%": 103}, "percent_of_heat_by_frequency_cm-1": {"0 to 20": 16, "20 to 40": 34, "40 to 60": 20, "60 to 80": 10, "80 to 100": 9, "100 to 120": 8, "over 120": 3}, "percent_of_heat_by_branch": {"1": 16, "2": 24, "3": 36, "4": 3, "5": 2, "6": 6, "7 to 24": 13}, "modes_that_carry_the_most_heat": [{"branch": 3, "at": "q = (0, 1/5, 0)", "equivalent_wavevectors": 2, "frequency_cm-1": 22, "speed_km_per_s": 3.5, "lifetime_ps": 110, "percent_of_heat": 2.1}, {"branch": 3, "at": "q = (0, 1/5, 1/11)", "equivalent_wavevectors": 4, "frequency_cm-1": 23, "speed_km_per_s": 3.3, "lifetime_ps": 73, "percent_of_heat": 1.8}, {"branch": 3, "at": "q = (1/11, 1/5, 0)", "equivalent_wavevectors": 4, "frequency_cm-1": 27, "speed_km_per_s": 3.4, "lifetime_ps": 67, "percent_of_heat": 1.7}, {"branch": 3, "at": "q = (1/11, 0, 0)", "equivalent_wavevectors": 2, "frequency_cm-1": 17, "speed_km_per_s": 3.5, "lifetime_ps": 120, "percent_of_heat": 1.6}, {"branch": 3, "at": "q = (1/11, 1/5, −1/11)", "equivalent_wavevectors": 4, "frequency_cm-1": 28, "speed_km_per_s": 3.4, "lifetime_ps": 59, "percent_of_heat": 1.4}, {"branch": 3, "at": "q = (1/11, 0, −1/11)", "equivalent_wavevectors": 2, "frequency_cm-1": 18, "speed_km_per_s": 3.4, "lifetime_ps": 110, "percent_of_heat": 1.4}, {"branch": 2, "at": "q = (0, 1/5, 0)", "equivalent_wavevectors": 2, "frequency_cm-1": 13, "speed_km_per_s": 2.0, "lifetime_ps": 200, "percent_of_heat": 1.2}, {"branch": 3, "at": "q = (1/11, 1/5, 1/11)", "equivalent_wavevectors": 4, "frequency_cm-1": 29, "speed_km_per_s": 3.2, "lifetime_ps": 58, "percent_of_heat": 1.1}], "heat_capacity_weighted_anharmonic_linewidth_percent_of_frequency": 0.78, "cubic_forces_at_classical_thermal_displacements_percent_of_harmonic": 17, "four_phonon_percent_of_heat_carrying_phonons_scattering": 7, "tunnelling_percent_of_conductivity": 1}, "structure": {"cell": {"a": 6.297, "b": 10.908, "c": 6.337, "beta": 108.15}, "sites": [["Rh", "4g", 0, 0.1666, 0], ["Br", "4i", 0.2235, 0, 0.2348], ["Br", "8j", 0.2472, 0.3254, 0.2325]], "relaxed_in": "r²SCAN+rVV10", "starting_structure": "a calculated one from the Materials Project"}, "ground_state": {"method": "r²SCAN+rVV10", "program": "dft", "energy_above_hull_meV_per_atom": 0, "magnetic_order": "none"}, "notes_on_the_results": {"notes": ["The direction of the lowest principal value lies along the normal to a and b.", "The conductivity would be 8% higher without four-phonon scattering, and 7% lower in the relaxation-time approximation.", "Our own correction for the longest sound waves, which phono3py's mesh samples poorly, gives 8% of the conductivity.", "By the fitted force constants, the lowest optical mode at Γ is 78 cm⁻¹, with 100% of its kinetic energy on Br (98% on Br2); and the lowest mode of the waves that double the cell, at q = (0, 0, 1/2), is 19 cm⁻¹, moving the atoms mostly along b, with 70% of its kinetic energy on Br (47% on Br2 and 23% on Br1) and 30% on Rh. Under 40 cm⁻¹ the fit can be off by tens of cm⁻¹, and can hide a weak instability. A mode can be low because its atoms are heavy, so these shares needn't show which atom is held most loosely.", "A separate calculation of its harmonic spectrum, by frozen waves, found no imaginary mode at its own wavevectors."]}, "run_times": {"this_property": ["Drawing of randomly displaced supercells: 2 s on 4 vCPUs (AMD EPYC).", "r²SCAN+rVV10 single point, 140 runs: from 7 s (32 atoms, 9 k-points) to 25 s (40 atoms, 9 k-points) on 16 vCPUs, summing to 24 min.", "r²SCAN+rVV10 single point, 42 runs (24 atoms): from 10 s to 21 s (both of those: 12 k-points) on 4 vCPUs (AMD EPYC), summing to 12 min.", "r²SCAN DFPT permittivity and Born charges with their ground state (8 atoms, 80 k-points, further k-points of its own for the field's response): 17 s on 16 vCPUs (AMD EPYC).", "phono3py and FourPhonon, phonon Boltzmann transport with three-phonon scattering and randomly sampled four-phonon processes, after a fit of force constants to given forces (8 atoms, 1,210 three-phonon q-points): 6.0 min on 16 vCPUs (AMD EPYC).", "Together these used 9.0 vCPU-hours."]}}